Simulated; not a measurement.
{"formula": "Fe3SnGe", "space_group": "R-3m", "property": "band gap", "method": {"name": "HSE06, without phonons or spin–orbit coupling", "program": "dft", "known_error": "In our tests HSE06 closed several narrow gaps, of up to 0.3 eV, and an optical one of 0.75 eV. A zero can also be false where the real crystal has a lower symmetry."}, "notes": ["The remaining notes are on the crystal's structure and ground state.", "r²SCAN puts the magnetic metals Cr, Fe and Co too low in energy beside many of their compounds, so one that has been made can seem unstable, most of all where that element is among its competing phases. r²SCAN puts grey tin, the reference for Sn, about 0.1 eV per atom too far below white tin, the metal (against the real difference in Mehl et al., arXiv:2010.07168). So a metal's formation energy can be about 0.1 eV too high for each Sn atom, as our fit to measured intermetallics also finds, with a wide scatter. That changes its energy above the hull only where elemental Sn is a competing phase.", "r²SCAN can give a metal moments that are too large, or that the real one lacks, and can choose the wrong order."], "structure": {"cell": {"a": 5.101, "c": 20.355}, "sites": [["Fe", "18h", 0.1634, 0.8366, 0.4462], ["Sn", "6c", 0, 0, 0.3317], ["Ge", "6c", 0, 0, 0.116]], "relaxed_in": "r²SCAN", "starting_structure": "a calculated one, made by putting other elements into a structure from the Materials Project or the Crystallography Open Database and relaxing it with the learned potential PET-OMat"}, "values": {"band_gap_eV": 0.0}, "ground_state": {"method": "r²SCAN", "program": "dft", "energy_above_hull_meV_per_atom": 66, "band_gap_eV": 0.0, "band_gap_with_spin_orbit_eV": 0.0, "magnetic_order": "ferromagnetic"}, "notes_on_the_results": {"notes": ["Neither spin has a gap at the Fermi level in HSE06."]}, "run_times": {"this_property": ["HSE06 single point with band energies (10 atoms, 108 k-points, bands at 8 k-points, spin-polarised): 5.4 min on 16 vCPUs (AMD EPYC).", "HSE06 single point (10 atoms, 108 k-points, spin-polarised): 91 s on 16 vCPUs (AMD EPYC).", "Together these used 1.8 vCPU-hours."]}}